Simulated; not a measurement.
{"formula": "YCuAuGa2", "space_group": "P4/nmm", "property": "orbital make-up of the electronic states", "method": {"name": "r²SCAN, with Löwdin's projections of the states", "program": "our DFT code", "known_error": "In our tests on 61 crystals, our DFT code and VASP agreed within 0.05 eV on a centre and 1 point on a share nine times in ten, but another choice of orbitals often changes a share by 10 to 60% of itself, and typically moves a centre by 0.1 eV, or by 0.3 for an early metal's d and 0.7 for a metal's p."}, "notes": ["Our DFT code projects the states on free atoms' orbitals, made orthogonal by Löwdin's method, and our own script averages over energy, so counts and shares are approximate.", "A shell's centre is the mean energy of the middle 80% of its filled states, over all its element's atoms, and its marks are the means around their 10% and 90% points. Its count includes its share of the bonds, so a formally empty shell has one too.", "Energies are from the Fermi level, and states are counted down to −12 eV, or −17 for Y 4d, Ga 4s and Ga 4p. A shell may have gaps between its marks, so its centre is a mean and needn't be a level. Weight in a distant band can pull a mark far out, and the centre too.", "Densities of states are of both spins, and are converged to about 5%, except beside narrow peaks and in dips. Those at the Fermi level are averaged over about 0.1 eV, so beside a steep edge they take in its tail.", "The rest of the states lies in shells that aren't named, such as most elements' outer s, or in no orbital, as between the atoms. Most metals' empty p shells aren't projected on, so their neighbours' counts and shares take in part of that weight.", "The d shell of Y is wide enough to take in part of the neighbours' states, so its weight in the filled states and at the Fermi level can be too high.", "These states are calculated without spin–orbit coupling, which would split Au 5d."], "values": {"filled_shells": {"Y 4d": {"electrons_per_atom": 2.1, "centre_eV": -2.35, "lower_mark_eV": -7.0, "upper_mark_eV": -0.3}, "Cu 3d": {"electrons_per_atom": 9.7, "centre_eV": -3.65, "lower_mark_eV": -4.4, "upper_mark_eV": -2.8}, "Au 5d": {"electrons_per_atom": 9.6, "centre_eV": -5.1, "lower_mark_eV": -6.6, "upper_mark_eV": -3.5}, "Ga 4s": {"electrons_per_atom": 1.2, "centre_eV": -6.79, "lower_mark_eV": -9.3, "upper_mark_eV": -2.0}, "Ga 4p": {"electrons_per_atom": 2.5, "centre_eV": -3.1, "lower_mark_eV": -7.1, "upper_mark_eV": -0.5}}, "states_at_the_fermi_level_per_eV_per_atom": 0.43, "mean_states_per_eV_per_atom_in_ranges_from_the_fermi_level": {"−1.5 to 0 eV": 0.49, "−0.3 to 0 eV": 0.43, "0 to 0.3 eV": 0.39, "0 to 1.5 eV": 0.32}, "shares_at_the_fermi_level_percent": {"Y 4d": 40, "Ga 4p": 37, "Au 5d": 6, "Cu 3d": 5, "Ga 4s": 4, "the rest": 7}, "states_at_the_fermi_level_per_eV_per_atom_of_its_element": {"Y 4d": 0.85, "Cu 3d": 0.11, "Au 5d": 0.13, "Ga 4s": 0.044, "Ga 4p": 0.39}}, "structure": {"origin_choice": 2, "cell": {"a": 4.216, "c": 10.147}, "sites": [["Y", "2c", 0.25, 0.25, 0.2591], ["Cu", "2c", 0.25, 0.25, 0.6213], ["Au", "2a", 0.75, 0.25, 0], ["Ga", "2b", 0.75, 0.25, 0.5], ["Ga", "2c", 0.25, 0.25, 0.8501]], "relaxed_in": "r²SCAN", "starting_structure": "a calculated one from the Open Quantum Materials Database"}, "ground_state": {"method": "r²SCAN", "program": "our DFT code", "energy_above_hull_meV_per_atom": 38, "magnetic_order": "none"}, "notes_on_the_results": {"notes": ["Within 1.5 eV of the Fermi level the density of states, per eV and atom and averaged over about 0.1 eV, is highest (0.60) at −1.25 eV. It stays above half of that from −2.23 to +0.72 eV, which reaches beyond those 1.5 eV. Within 1.5 eV of the Fermi level it is lowest (0.27) at the upper end of that range."]}, "run_times": {"this_property": ["Our DFT code, r²SCAN single point with density of states (10 atoms, 324 k-points, 1,792-point k-mesh for the density of states): 22 s on 16 vCPUs (AMD EPYC)."]}}